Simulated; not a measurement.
{"property": "hyperfine couplings of a paramagnetic defect, as ESR and ENDOR would see them", "host": "β-Ga₂O₃", "formula": "Ga2O3", "defect": "N on a site of O next to a vacancy of Ga", "symbol": "N_O–v_Ga", "charge": 3, "spin_S": "1/2", "lies_on": "site 1 of Ga's 2 kinds (4 O at a mean 1.84 Å in the crystal) and site 1 of O's 3 kinds (3 Ga at a mean 1.91 Å in the crystal)", "method": "Every coupling is calculated by DFT, and not measured, in the plane-wave PAW program VASP 6.6.1 (a patched build), with the tensors as in Szász, Hornos, Marsman and Gali (Phys. Rev. B 88, 075202). Each is under its method's name: the screened hybrid HSE06; DD-PBE0, an unscreened hybrid with a share of 1/ε∞ = 0.265 of exact exchange (with ε∞ from r²SCAN in our DFT code); the meta-GGA r²SCAN; or the GGA PBEsol. With less exact exchange a trapped carrier tends to spread further. The cell has 170 sites, on r²SCAN's lattice from our DFT code, with the Γ point alone, a cutoff of 405 eV and the PAW files Ga_d_GW, N and O. The starting structure and the spin came from an earlier search over sites, shapes and spins, in r²SCAN and HSE06 in our DFT code. HSE06 relaxed it at that spin, aiming at forces under 0.05 eV/Å. Each method was then made self-consistent at that one structure and spin, from HSE06's orbitals. The contact term includes VASP's perturbative term for the core's polarisation at N and O, which VASP finds with a GGA's potential in every method. It leaves out the frozen core's polarisation at Ga. The calculation is scalar-relativistic, with no spin–orbit coupling, and so has no g shift and no orbital term. It has no vibrations either. Nuclear spins, moments and abundances are from EasySpin's table, after Stone (IAEA INDC(NDS)-0658 and 0650).", "lab_check": "For nuclei other than transition-metal guests' own, the method passed its check against 73 measured couplings of 45 centres: HSE06's median error in a coupling's size was 7%, with 65 within 30%. DD-PBE0's was 7%, r²SCAN's 10% and PBEsol's 19%. HSE06's median error in 16 measured quadrupole couplings' sizes was 8%, and 58 of 71 centres had the point group of their source's model. Signs weren't checked, and many of the measured values were read from abstracts or from others' tables. Another 8 measured centres have no finished calculation.", "known_error": "In tests in HSE06 on a few centres, the largest coupling of the atom with the most spin changed by up to 7% in a cell twice as large (5 centres, in SiC, AlN, Si₃N₄ and HfO₂), by up to 3% with a higher cutoff and finer grids (9 centres), and by under 1% when relaxed further (10). In the first two of those tests, weaker couplings changed by up to 11% and 6%. All of those were at the Γ point. For five more centres in smaller cells of InGaZnO₄, In₂O₃ and ZnO, three of them at a mean-value point, the higher cutoff and finer grids changed none by over 4%. In narrower gaps the spin reaches further, and the errors are larger: for Se⁺ in Si, in PBEsol, 512 sites on a mesh changed the nearest Si's coupling by about 20%, and a weaker one by over a factor of two. Each PAW file was tested on a few small radicals or free ions, against all-electron X2C in PySCF in the same functional, with the coupling's operator by our own code. Each isotope below has VASP's error in a for the worst test with s-like spin, and for the worst with pure p or d spin, whose a comes from polarisation alone, where there was such a test. Those errors are percentages of the all-electron HSE06 value, and a positive one lies on the side away from zero. With p or d spin, much of r²SCAN's and PBEsol's difference from HSE06 in a is this error in the core's treatment, so b and the atoms' spins compare the functionals more fairly. The field gradients weren't tested in that way. Quadrupole couplings of B, Zn, Ga, Ge and In may be somewhat off. Searching 61 defects again, with three times the random moves, found a lower state at 7 of their 183 stable charges (4%).", "definitions": "Couplings are for H = S·A·I, with the state's whole spin S, and include the sign of the isotope's magnetic moment. The isotropic part a is the contact term. The axial part b is half of the dipolar principal value of largest size, so an axial tensor has a + 2b along its axis and a − b across it. At g = 2, 28.0 MHz splits a line by 1 mT. Vzz is the electric field gradient's principal value of largest size, and η is |Vxx − Vyy|/|Vzz|. In the methods other than HSE06, b and Vzz are from the principal values whose axes lie nearest to HSE06's. An atom's spin is the net spin, in electrons, of all the space that is nearer to it than to any other atom, so a vacancy's is shared among its neighbours. The parts by angular momentum are those within its PAW sphere, which misses much of a diffuse orbital and can take in some of a neighbour's. Places are in Å from the defect's middle. They and the axes are in the Cartesian frame of the primitive cell below. A small v is a vacancy.", "notes": ["Its atoms have moved so far from their sites that its name describes it poorly."], "structure_in_HSE06": {"in_words": "One N lies 0.32 Å from a 4-fold site of Ga, with 3 O at 1.32 to 1.33 Å. A 3-fold site of O is empty, 2.11 Å from the N. Of the host's other atoms, these have drawn apart: Ga–O from 1.94 to 2.53 Å and Ga–O from 1.94 to 2.55 Å.", "atoms_as_element_x_y_z_spin": ["N -0.18 0.00 -1.04 0.49", "O 0.79 0.00 -1.93 0.14", "O -0.89 1.10 -0.90 0.15", "O -0.90 -1.11 -0.92 0.15", "Ga -0.25 -1.67 2.43 0.00", "Ga -0.24 1.69 2.45 0.00", "O -0.38 0.01 3.52 0.00"]}, "spin_on_all_atoms_by_element": {"HSE06": {"Ga": 0.02, "N": 0.49, "O": 0.49}, "DD-PBE0": {"Ga": 0.02, "N": 0.49, "O": 0.49}, "r²SCAN": {"Ga": 0.03, "N": 0.47, "O": 0.51}, "PBEsol": {"Ga": 0.04, "N": 0.42, "O": 0.54}}, "isotopes": {"¹⁴N": {"I": "1", "γ/2π_MHz/T": 3.078, "Q_barn": 0.02044, "natural_abundance_percent": 99.632, "tests_on_radicals": {"with s-like spin": {"all_electron_a_in_HSE06_MHz": 127, "VASP's_error_percent": {"HSE06": 2, "r²SCAN": 13, "PBEsol": 5}}, "with pure p spin": {"all_electron_a_in_HSE06_MHz": 26.2, "VASP's_error_percent": {"HSE06": 6, "r²SCAN": 67, "PBEsol": 22}}, "VASP's_error_in_b_in_HSE06_percent": 3}}, "¹⁷O": {"I": "5/2", "γ/2π_MHz/T": -5.774, "Q_barn": -0.0256, "natural_abundance_percent": 0.038, "tests_on_radicals": {"with s-like spin": {"all_electron_a_in_HSE06_MHz": -275, "VASP's_error_percent": {"HSE06": 3, "r²SCAN": 15, "PBEsol": 6}}, "with pure p spin": {"all_electron_a_in_HSE06_MHz": -58.8, "VASP's_error_percent": {"HSE06": 5, "r²SCAN": 69, "PBEsol": 19}}, "VASP's_error_in_b_in_HSE06_percent": 2}}, "⁶⁹Ga": {"I": "3/2", "γ/2π_MHz/T": 10.248, "Q_barn": 0.171, "natural_abundance_percent": 60.108, "tests_on_radicals": {"with s-like spin": {"all_electron_a_in_HSE06_MHz": 1783, "VASP's_error_percent": {"HSE06": -1, "r²SCAN": -3, "PBEsol": 0}}, "with pure p spin": {"all_electron_a_in_HSE06_MHz": -310, "VASP's_error_percent": {"HSE06": 22, "r²SCAN": 31, "PBEsol": 5}}, "VASP's_error_in_b_in_HSE06_percent": -2}}}, "about_the_shells": "No symmetry was imposed on the runs. The approximate point group has those of the crystal's operations that keep the nearby atoms within 0.07 Å (0.2 Å in a flexible network, if its bonds match), and the main spins and their couplings within 15%, in HSE06 or on a mesh if one was run. Spins and tensors are averaged over it, since the supercell and its k-point often have less symmetry than the defect. Where they split like nuclei by more than that, the group found is too low. A shell is the nuclei of one element that lie about as far from the defect's middle and whose principal values match within about 5% of the largest, by symmetry or by chance. Its values are their mean, and its place, neighbours and axis are those of one of them. Only the defect's own atoms, those with the most spin and the most strongly coupled are given, and none that lies nearly as close to the defect's image in the next cell. The values are for one frozen structure, whose spin can be gathered on fewer atoms than ESR finds. A real centre that hops or tunnels between like distortions shows their average, and one on another of the host's sites may differ.", "approximate_point_group": "Cs", "shells": [{"nucleus": "¹⁴N", "count": 1, "role": "the defect's own and the one with the most spin in HSE06", "place_Å": "-0.18 0.00 -1.04", "neighbours": "3 O at 1.32 to 1.33 Å", "spin_on_each_atom": {"HSE06": 0.491, "DD-PBE0": 0.495, "r²SCAN": 0.467, "PBEsol": 0.419}, "spin_in_its_sphere_in_HSE06": {"s": 0.043, "p": 0.349}, "isotropic_a_MHz": {"HSE06": 124, "DD-PBE0": 124, "r²SCAN": 134, "PBEsol": 110}, "core's_part_of_a_in_HSE06_MHz": -28.9, "axial_b_MHz": {"HSE06": 31.4, "DD-PBE0": 31.7, "r²SCAN": 30.1, "PBEsol": 25.4}, "principal_values_in_HSE06_MHz": [186, 92.5, 91.8], "axis_of_b_in_HSE06": "0.53 0.00 0.85", "quadrupole_coupling_eQVzz/h_MHz": {"HSE06": -5.31, "DD-PBE0": -5.29, "r²SCAN": -5.56, "PBEsol": -5.51}, "η_in_HSE06": 0.0}, {"nucleus": "¹⁷O", "count": 1, "place_Å": "0.80 0.00 -1.93", "from_the_nearest_atom_with_the_most_spin_Å": 1.32, "neighbours": "1 N at 1.32 Å", "spin_on_each_atom": {"HSE06": 0.144, "DD-PBE0": 0.144, "r²SCAN": 0.146, "PBEsol": 0.145}, "spin_in_its_sphere_in_HSE06": {"s": 0.004, "p": 0.114}, "isotropic_a_MHz": {"HSE06": -33.6, "DD-PBE0": -33.6, "r²SCAN": -44.5, "PBEsol": -33.6}, "core's_part_of_a_in_HSE06_MHz": 20.8, "axial_b_MHz": {"HSE06": -28.7, "DD-PBE0": -28.8, "r²SCAN": -28.8, "PBEsol": -25.9}, "principal_values_in_HSE06_MHz": [-91.1, -6.86, -2.88], "axis_of_b_in_HSE06": "0.30 0.00 0.95", "quadrupole_coupling_eQVzz/h_MHz": {"HSE06": -14.6, "DD-PBE0": -14.7, "r²SCAN": -14.4, "PBEsol": -13.5}, "η_in_HSE06": 0.21}, {"nucleus": "¹⁷O", "count": 2, "place_Å": "-0.90 -1.11 -0.92", "from_the_nearest_atom_with_the_most_spin_Å": 1.33, "neighbours": "1 N at 1.33 Å and 1 Ga at 1.98 Å", "spin_on_each_atom": {"HSE06": 0.153, "DD-PBE0": 0.152, "r²SCAN": 0.155, "PBEsol": 0.156}, "spin_in_its_sphere_in_HSE06": {"s": 0.004, "p": 0.121}, "isotropic_a_MHz": {"HSE06": -26.6, "DD-PBE0": -26.8, "r²SCAN": -36.2, "PBEsol": -23.1}, "core's_part_of_a_in_HSE06_MHz": 22.3, "axial_b_MHz": {"HSE06": -30.1, "DD-PBE0": -30.2, "r²SCAN": -30.2, "PBEsol": -27.5}, "principal_values_in_HSE06_MHz": [-86.9, 5.66, 1.35], "axis_of_b_in_HSE06": "0.54 0.18 0.82", "quadrupole_coupling_eQVzz/h_MHz": {"HSE06": -14.8, "DD-PBE0": -14.8, "r²SCAN": -14.6, "PBEsol": -13.8}, "η_in_HSE06": 0.36}, {"nucleus": "⁶⁹Ga", "count": 1, "place_Å": "3.02 0.00 -1.32", "from_the_nearest_atom_with_the_most_spin_Å": 3.22, "neighbours": "5 O at 1.89 to 2.04 Å", "spin_on_each_atom": {"HSE06": 0.003, "DD-PBE0": 0.003, "r²SCAN": 0.003, "PBEsol": 0.003}, "spin_in_its_sphere_in_HSE06": {"s": 0.001, "p": 0.001, "d": 0.001}, "isotropic_a_MHz": {"HSE06": 10.3, "DD-PBE0": 10.3, "r²SCAN": 12.1, "PBEsol": 11.7}, "axial_b_MHz": {"HSE06": 1.51, "DD-PBE0": 1.5, "r²SCAN": 1.61, "PBEsol": 1.83}, "principal_values_in_HSE06_MHz": [13.4, 8.91, 8.75], "axis_of_b_in_HSE06": "0.99 0.00 0.13", "quadrupole_coupling_eQVzz/h_MHz": {"HSE06": 16.9, "DD-PBE0": 17.0, "r²SCAN": 16.5, "PBEsol": 16.1}, "η_in_HSE06": 0.73}, {"nucleus": "¹⁷O", "count": 1, "place_Å": "1.48 0.00 -4.56", "from_the_nearest_atom_with_the_most_spin_Å": 3.89, "neighbours": "3 Ga at 1.86 to 1.92 Å", "spin_on_each_atom": {"HSE06": 0.008, "DD-PBE0": 0.008, "r²SCAN": 0.01, "PBEsol": 0.012}, "spin_in_its_sphere_in_HSE06": {"s": 0.001, "p": 0.006}, "isotropic_a_MHz": {"HSE06": -7.84, "DD-PBE0": -7.69, "r²SCAN": -10.1, "PBEsol": -13.1}, "core's_part_of_a_in_HSE06_MHz": 0.98, "axial_b_MHz": {"HSE06": -1.47, "DD-PBE0": -1.44, "r²SCAN": -1.7, "PBEsol": -1.82}, "principal_values_in_HSE06_MHz": [-10.8, -6.38, -6.37], "axis_of_b_in_HSE06": "-0.53 0.00 0.85", "quadrupole_coupling_eQVzz/h_MHz": {"HSE06": 6.08, "DD-PBE0": 6.07, "r²SCAN": 5.92, "PBEsol": 5.99}, "η_in_HSE06": 0.25}, {"nucleus": "⁶⁹Ga", "count": 2, "place_Å": "-3.36 -1.47 -1.40", "from_the_nearest_atom_with_the_most_spin_Å": 3.52, "neighbours": "5 O at 1.89 to 2.05 Å", "spin_on_each_atom": {"HSE06": 0.004, "DD-PBE0": 0.004, "r²SCAN": 0.005, "PBEsol": 0.007}, "spin_in_its_sphere_in_HSE06": {"p": 0.001, "d": 0.001}, "isotropic_a_MHz": {"HSE06": 7.59, "DD-PBE0": 6.78, "r²SCAN": 16.4, "PBEsol": 35.2}, "axial_b_MHz": {"HSE06": 1.39, "DD-PBE0": 1.37, "r²SCAN": 1.58, "PBEsol": 1.89}, "principal_values_in_HSE06_MHz": [10.4, 6.43, 5.98], "axis_of_b_in_HSE06": "0.99 0.13 0.07", "quadrupole_coupling_eQVzz/h_MHz": {"HSE06": 29.9, "DD-PBE0": 30.1, "r²SCAN": 28.6, "PBEsol": 27.5}, "η_in_HSE06": 0.46}, {"nucleus": "⁶⁹Ga", "count": 1, "place_Å": "1.10 0.02 -6.38", "from_the_nearest_atom_with_the_most_spin_Å": 5.49, "neighbours": "4 O at 1.83 to 1.86 Å", "spin_on_each_atom": {"HSE06": 0.001, "DD-PBE0": 0.001, "r²SCAN": 0.001, "PBEsol": 0.002}, "spin_in_its_sphere_in_HSE06": {"p": 0.001}, "isotropic_a_MHz": {"HSE06": 8.22, "DD-PBE0": 7.83, "r²SCAN": 13.0, "PBEsol": 21.8}, "axial_b_MHz": {"HSE06": 0.47, "DD-PBE0": 0.46, "r²SCAN": 0.57, "PBEsol": 0.66}, "principal_values_in_HSE06_MHz": [9.16, 7.83, 7.67], "axis_of_b_in_HSE06": "0.43 0.00 0.90", "quadrupole_coupling_eQVzz/h_MHz": {"HSE06": 17.8, "DD-PBE0": 17.8, "r²SCAN": 17.5, "PBEsol": 17.6}, "η_in_HSE06": 0.37}, {"nucleus": "⁶⁹Ga", "count": 2, "place_Å": "1.21 -1.60 -3.53", "from_the_nearest_atom_with_the_most_spin_Å": 3.27, "neighbours": "5 O at 1.89 to 2.03 Å", "spin_on_each_atom": {"HSE06": 0.002, "DD-PBE0": 0.002, "r²SCAN": 0.003, "PBEsol": 0.004}, "spin_in_its_sphere_in_HSE06": {"p": 0.001, "d": 0.001}, "isotropic_a_MHz": {"HSE06": 6.08, "DD-PBE0": 5.56, "r²SCAN": 12.4, "PBEsol": 26.8}, "axial_b_MHz": {"HSE06": 1.33, "DD-PBE0": 1.32, "r²SCAN": 1.41, "PBEsol": 1.54}, "principal_values_in_HSE06_MHz": [8.73, 4.83, 4.67], "axis_of_b_in_HSE06": "-0.25 0.66 0.70", "quadrupole_coupling_eQVzz/h_MHz": {"HSE06": 18.7, "DD-PBE0": 18.8, "r²SCAN": 18.4, "PBEsol": 18.2}, "η_in_HSE06": 0.26}], "agreement_between_methods": {"about": "Each is against HSE06. The overlap is 1 − Σ|s − s′|/Σ(|s| + |s′|) over all atoms, and is 1 where their spins are the same. The counts and the mean are over the shells above that have a principal value of 5 MHz or more in HSE06, and the mean is of the changes' sizes, in the principal value whose axis lies nearest to that of HSE06's largest. DD-PBE0 has nearly HSE06's share of exact exchange in this host, so their agreement is little test.", "DD-PBE0": {"overlap_of_the_atoms'_spins": 1.0, "shells_with_the_same_sign_of_a": "8 of 8", "same_strongest_shell": true, "mean_change_in_the_largest_principal_value_percent": 3}, "r²SCAN": {"overlap_of_the_atoms'_spins": 0.98, "shells_with_the_same_sign_of_a": "8 of 8", "same_strongest_shell": true, "mean_change_in_the_largest_principal_value_percent": 36}, "PBEsol": {"overlap_of_the_atoms'_spins": 0.93, "shells_with_the_same_sign_of_a": "8 of 8", "same_strongest_shell": true, "mean_change_in_the_largest_principal_value_percent": 96}}, "host_crystal": {"space_group": "C2/m", "primitive_cell_Å": ["0.0000 3.0398 0.0000", "-1.3888 0.0000 5.6410", "6.1283 -1.5199 0.0022"], "supercell_matrix": [[-2, -2, -1], [-4, 1, 0], [1, -1, -2]], "nearest_image_Å": 12.6}, "run_times": ["a rough start in PBEsol or PBEsol+U, an HSE06 relaxation, and the couplings in HSE06 and then in the three other methods, in VASP (169 atoms): 9,319 s on 32 vCPUs (Intel Xeon)."]}